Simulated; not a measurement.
{"formula": "Zn8Se7S", "space_group": "F-43m", "property": "point defect", "of": {"defect": "interstitial Se"}, "method": {"name": "HSE06 supercell at one k-point, with the atoms relaxed from where r²SCAN left them after a search in PBEsol, and corrected for its size, with r²SCAN's changes of energy in a larger supercell of 128 atoms", "program": "VASP 6.6.1, with our DFT code for the band gap and the permittivities, and pydefect 0.10.1 for the correction", "known_error": "This sort of defect wasn't checked systematically, but donors' levels deeper than 0.1 eV were 0.3 eV from measured ones on average, and anion vacancies' 0.5 eV; those tests had no larger supercell and no relaxation in the hybrid."}, "notes": ["Each charge's spin was chosen in PBEsol, at a k-point that splits degenerate levels, so a higher one may be the true one. Only its likeliest places were calculated, so a lower one may have been missed. Only the nearest neighbours are listed, so longer bonds may be left out.", "The remaining notes are on the crystal's structure and ground state.", "The gap in r²SCAN is typically 20 to 30% too narrow, by our tests."], "caution": "Some of these results are doubtful; see the notes after them.", "structure": {"cell": {"a": 11.264}, "sites": [["Zn", "16e", 0.1252, 0.1252, 0.1252], ["Zn", "16e", 0.6216, 0.6216, 0.6216], ["Se", "4a", 0, 0, 0], ["Se", "24g", 0.5006, 0.25, 0.25], ["S", "4b", 0.5, 0.5, 0.5]], "relaxed_in": "r²SCAN", "starting_structure": "an ordered model of a disordered alloy, made by putting other elements into a structure from the Materials Project or the Crystallography Open Database and relaxing it with the learned potential PET-OMat"}, "values": {"host_band_gap_eV": 2.46, "stable_charges": [2, 1, 0], "transition_levels": [{"charges": "+2/+1", "above_valence_band_eV": 0.26, "below_conduction_band_eV": 2.2}, {"charges": "+1/0", "above_valence_band_eV": 0.36, "below_conduction_band_eV": 2.1}], "capture_of_a_carrier": {"charge_before": 1, "captures": "electron", "zero_phonon_line_eV": 2.1, "relaxation_energy_eV": 0.41, "mean_phonon_energy_meV": 30, "huang_rhys_factor": 13.7, "classical_barrier_to_nonradiative_capture_eV": 1.77, "emission_peak_if_radiative_eV": 1.7, "emission_width_at_300_K_eV": 0.36}}, "ground_state": {"method": "r²SCAN", "program": "our DFT code", "energy_above_hull_meV_per_atom": 5, "magnetic_order": "none"}, "notes_on_the_results": {"notes": ["Charges from +2 to −2 were calculated, in a supercell of 64 atoms whose images lie 11.3 Å apart. There, at one mean-value k-point, away from Γ, VASP relaxed 45 defect structures with PBEsol, and then, with r²SCAN, the best at each charge that the defect held. A relaxation stops, often at its first step in the second functional, once it is predicted to gain under 4 meV more in the first or 8 meV in the second, and that gain is counted. One that runs out of steps may have up to 50 meV left. The size correction (after Kumagai and Oba) uses a static permittivity of 9.4.", "VASP then relaxed the perfect cell and five of the defect's structures in HSE06, on the same lattice. The perfect cell's atoms moved by up to 0.01 Å, which gained 0.00 eV, and the defect's structures were given the same moves beforehand. The valence-band top is the perfect cell's highest level, moved by r²SCAN's step from its k-point to the true top. The gap of 2.46 eV is HSE06's by our DFT code on r²SCAN's structure, less the 0.01 eV by which relaxing narrowed it at the cell's k-point.", "With r²SCAN, VASP also relaxed the states that are stable or nearly so in a larger supercell, of 128 atoms whose images lie 15.9 Å apart, and corrected them likewise. That changed their energies by −0.14 eV at +2, +0.02 eV at +1 and +0.10 eV at 0. HSE06 wasn't run in that cell, and its energies at those charges are given the same changes.", "As the Fermi level rises through the gap, the defect's charge goes from +2 to +1, then 0. (+2/+1) lies 0.26 eV above the valence-band top and 2.20 eV below the conduction-band bottom. (+1/0) lies 0.36 eV above the valence-band top and 2.10 eV below the conduction-band bottom. No negative state was found to be stable in the gap.", "Counting from the valence-band top, the study from r²SCAN's energies, in HSE06's gap of 2.47 eV on r²SCAN's structure, has (+2/+1) at 0.12 eV; (+1/0) at 0.41 eV.", "At a charge of 0, it has 1 S at 2.19 Å and 2 Zn at 2.40 to 2.46 Å, and one S atom has moved 1.2 Å away from it. At a charge of +1, with one unpaired electron and 72% of the atoms' spin on one Se and one S, it has 1 S at 2.13 Å and 1 Zn at 2.45 Å, and one S atom has moved 1.0 Å away from it. At a charge of +2, it has 2 Se at 2.37 Å and 1 Zn at 2.43 Å, and one Zn atom has moved 1.3 Å away from it.", "The defect's own relaxation in HSE06 gained 0.05 eV at +2, 0.02 eV at +1, 0.02 eV at 0, 0.03 eV at −1 and 0.02 eV at −2.", "At a charge of +1 the defect can capture an electron from the conduction-band bottom, which frees 2.10 eV. The atoms then move, by 3.4 amu^½ Å in mass-weighted distance, and give 0.41 eV to phonons, so the emission peaks at 1.70 eV. Of that relaxation, 0.09 eV is the correction for the cell's size, mostly for the ions' polarisation beyond it. The motion and its forces are only those within the cell. By the forces that set off that motion, the phonons' mean energy is 30 meV, and so the Huang–Rhys factor is 14. That makes the band 0.26 eV wide at half its height in the cold, and 0.36 eV at 300 K. The two states' parabolas cross 1.8 eV up, which is the classical barrier to capture without light. Any error in HSE06's gap passes into these energies. Stiff modes rule the phonons' mean energy, so the Huang–Rhys factor is a lower bound. In our one test, HSE06 put the emission of C in GaN 0.6 eV too low.", "That near the valence-band top, and at so high a charge, (+2/+1) may not lie in the gap at all, given the error of the correction for the cell's size.", "The charge +1 is stable by only 0.05 eV, which is within this method's error, so it may not be stable at all. HSE06 often makes so wide a gap too narrow, by a few tenths of an eV or, in the widest, by over 2 eV, so levels may lie further from one edge or both than is given, and one just inside the true gap may be missed."]}, "run_times": {"this_property": ["Our DFT code, r²SCAN single point (16 atoms, 3×3×3 k-mesh): 11 s on 4 vCPUs (AMD EPYC).", "Our DFT code, HSE06 single point with band energies (16 atoms, 3×3×3 k-mesh, bands at 1 k-point): 40 s on 16 vCPUs (AMD EPYC).", "Our DFT code, r²SCAN single point with band energies (16 atoms, 4×4×4 k-mesh, bands at 4 k-points): 17 s on 4 vCPUs (AMD EPYC).", "Our DFT code, r²SCAN DFPT Γ-point phonons, permittivity and Born charges with their ground state (16 atoms, 4×4×4 k-mesh, further k-points of its own for the field's response): 63 s on 16 vCPUs (AMD EPYC).", "pydefect, finite-size charge corrections, 41 runs: 2 to 3 s each on 4 vCPUs, summing to 92 s.", "Its runs, timed or not, include those on the perfect crystal, and the semilocal search for the defect's structures."]}}